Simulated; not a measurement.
{"formula": "K2CdP2O7", "space_group": "C2/c", "property": "phonon spectrum", "method": {"name": "harmonic phonons by finite displacements in r²SCAN", "program": "The DFT code for the forces and phonopy 4.13 for the interpolation, with our own scripts for the force constants and sums", "known_error": "In our tests of r²SCAN on insulators without moments, the highest optical frequency at Γ, without any longitudinal shift, was typically 1.3% from the measured one (91 crystals) and the entropy at 298 K 1.2% (62), with nine in ten within about 6 and 4%, but one soft polar mode was 30% too low."}, "notes": ["The force constants are from frozen waves at 6 distinct wavevectors, on a superlattice that is at least 11 Å across.", "The LO–TO splitting is from Born charges and ε∞ found by perturbation theory with r²SCAN.", "The optical frequencies at Γ are without the shift of the longitudinal modes.", "The sums over the modes are given whether or not the crystal survives to each temperature, and leave out anharmonicity and thermal expansion.", "An instability between the calculated wavevectors could be missed, as could a weak one to a uniform strain.", "The Debye temperature is that of a Debye spectrum with the same mean frequency, and can lie far from the usual one, which rests on the sound waves.", "The dispersion's lines are in the reciprocal axes of the conventional cell, and run from Γ up to the wave that doubles the primitive cell. A point with * is interpolated, which is least sure for the lowest branches, and can make a real mode imaginary. At ζ = 0 the longitudinal modes have their shift for that direction.", "Wavevectors q are in the reciprocal axes of the conventional cell.", "The remaining notes are on the crystal's structure and ground state.", "The gap in r²SCAN is typically 20 to 30% too narrow, by our tests."], "values": {"has_imaginary_modes": false, "highest_frequency_cm-1": 1228, "optical_frequencies_at_gamma_cm-1": [53, 57, 69, 84, 91, 97, 102, 103, 106, 107, 108, 110, 120, 120, 122, 136, 137, 141, 142, 145, 151, 164, 165, 167, 168, 178, 187, 201, 201, 212, 217, 247, 258, 332, 339, 343, 346, 352, 365, 404, 414, 453, 458, 498, 503, 504, 512, 514, 551, 556, 565, 609, 615, 709, 710, 864, 946, 984, 993, 1021, 1026, 1068, 1068, 1086, 1087, 1141, 1143, 1146, 1160], "highest_longitudinal_frequency_at_gamma_cm-1": 1228, "frequencies_at_zone_boundary_cm-1": {"q = (0, 0, 1/2)": [33, 33, 36, 36, 68, 68, 81, 81, 92, 92, 109, 109, 112, 112, 117, 117, 122, 122, 134, 134, 142, 142, 148, 148, 167, 167, 179, 179, 183, 183, 201, 201, 221, 221, 253, 253, 336, 336, 341, 341, 362, 362, 408, 408, 456, 456, 501, 501, 513, 513, 550, 550, 569, 569, 613, 613, 710, 710, 946, 946, 990, 990, 1024, 1024, 1068, 1068, 1087, 1087, 1144, 1144, 1159, 1159], "q = (1, 0, 0)": [38, 75, 75, 86, 86, 89, 90, 97, 100, 104, 105, 113, 115, 126, 128, 128, 130, 139, 140, 143, 148, 148, 156, 163, 168, 169, 173, 178, 183, 192, 208, 211, 222, 222, 230, 247, 325, 328, 348, 349, 369, 377, 409, 414, 454, 456, 508, 508, 509, 510, 514, 535, 569, 570, 608, 610, 704, 710, 856, 871, 979, 983, 1016, 1019, 1094, 1108, 1110, 1118, 1147, 1155, 1176, 1197], "q = (1, 0, 1/2)": [59, 59, 84, 84, 89, 89, 94, 94, 103, 103, 109, 109, 117, 117, 129, 129, 137, 137, 143, 143, 150, 150, 155, 155, 163, 163, 176, 176, 189, 189, 208, 208, 222, 222, 240, 240, 326, 326, 348, 348, 371, 371, 414, 414, 455, 455, 503, 503, 511, 511, 528, 528, 569, 569, 609, 609, 707, 707, 864, 864, 981, 981, 1018, 1018, 1100, 1100, 1114, 1114, 1152, 1152, 1188, 1188], "q = (1/2, 1/2, 1/2)": [66, 68, 78, 84, 88, 88, 90, 93, 94, 97, 106, 108, 112, 116, 120, 123, 125, 130, 141, 145, 150, 151, 156, 168, 173, 175, 180, 182, 183, 194, 197, 209, 214, 216, 225, 254, 322, 326, 336, 349, 365, 369, 407, 414, 459, 459, 497, 506, 518, 521, 522, 528, 557, 563, 611, 612, 713, 713, 859, 867, 982, 984, 1021, 1023, 1069, 1087, 1099, 1104, 1148, 1171, 1186, 1211], "q = (1/2, 1/2, 0)": [67, 72, 73, 81, 85, 87, 87, 93, 96, 105, 109, 109, 110, 116, 120, 123, 130, 135, 135, 147, 150, 154, 160, 164, 165, 169, 179, 183, 191, 192, 198, 209, 209, 216, 239, 244, 325, 326, 337, 347, 357, 374, 406, 416, 458, 462, 500, 502, 508, 516, 525, 539, 560, 560, 610, 613, 708, 718, 863, 864, 983, 983, 1022, 1022, 1069, 1087, 1099, 1104, 1148, 1166, 1200, 1203]}, "dispersion_cm-1": {"(ζ, 0, 0)": {"ζ = 0": [0, 0, 0, 54, 57, 69, 84, 91, 97, 102, 103, 106, 107, 110, 112, 120, 122, 130, 136, 137, 141, 142, 145, 156, 164, 165, 168, 172, 178, 201, 201, 207, 217, 244, 247, 258, 332, 339, 343, 347, 352, 365, 408, 414, 453, 458, 498, 504, 504, 512, 514, 551, 565, 566, 609, 615, 709, 710, 865, 946, 984, 993, 1021, 1026, 1068, 1068, 1086, 1122, 1143, 1146, 1160, 1197], "ζ = 1/2*": [40, 45, 65, 67, 75, 81, 87, 97, 99, 100, 104, 105, 114, 117, 124, 127, 129, 134, 134, 142, 142, 144, 150, 154, 162, 164, 171, 175, 182, 200, 205, 213, 220, 230, 240, 253, 328, 330, 345, 347, 362, 373, 411, 412, 453, 457, 502, 505, 509, 511, 513, 550, 559, 568, 610, 612, 704, 710, 861, 901, 981, 985, 1019, 1023, 1081, 1089, 1115, 1117, 1146, 1152, 1163, 1197], "ζ = 1": [38, 75, 75, 86, 86, 89, 90, 97, 100, 104, 105, 113, 115, 126, 128, 128, 130, 139, 140, 143, 148, 148, 156, 163, 168, 169, 173, 178, 183, 192, 208, 211, 222, 222, 230, 247, 325, 328, 348, 349, 369, 377, 409, 414, 454, 456, 508, 508, 509, 510, 514, 535, 569, 570, 608, 610, 704, 710, 856, 871, 979, 983, 1016, 1019, 1094, 1108, 1110, 1118, 1147, 1155, 1176, 1197]}, "(0, ζ, 0)": {"ζ = 0": [0, 0, 0, 53, 58, 69, 84, 91, 97, 102, 103, 107, 108, 108, 111, 120, 122, 123, 136, 137, 142, 145, 145, 151, 164, 167, 168, 169, 178, 187, 201, 212, 217, 243, 258, 262, 332, 340, 343, 346, 352, 366, 404, 414, 458, 460, 499, 503, 504, 512, 514, 551, 556, 565, 609, 617, 710, 718, 864, 946, 984, 993, 1026, 1027, 1068, 1068, 1087, 1093, 1141, 1143, 1146, 1228], "ζ = 1/2*": [67, 71, 77, 78, 92, 93, 97, 101, 103, 106, 109, 109, 112, 115, 116, 121, 126, 127, 135, 147, 148, 155, 158, 162, 167, 174, 175, 179, 187, 196, 200, 206, 216, 218, 227, 250, 324, 327, 338, 348, 356, 371, 404, 417, 458, 462, 503, 505, 505, 514, 523, 536, 562, 563, 609, 614, 708, 719, 859, 868, 982, 984, 1021, 1021, 1083, 1086, 1095, 1100, 1154, 1164, 1186, 1210], "ζ = 1": [38, 75, 75, 86, 86, 89, 90, 97, 100, 104, 105, 113, 115, 126, 128, 128, 130, 139, 140, 143, 148, 148, 156, 163, 168, 169, 173, 178, 183, 192, 208, 211, 222, 222, 230, 247, 325, 328, 348, 349, 369, 377, 409, 414, 454, 456, 508, 508, 509, 510, 514, 535, 569, 570, 608, 610, 704, 710, 856, 871, 979, 983, 1016, 1019, 1094, 1108, 1110, 1118, 1147, 1155, 1176, 1197]}, "(0, 0, ζ)": {"ζ = 0": [0, 0, 0, 53, 57, 69, 84, 91, 97, 103, 106, 106, 107, 110, 116, 120, 122, 126, 136, 139, 141, 142, 145, 151, 164, 165, 168, 178, 185, 190, 201, 201, 217, 227, 247, 258, 332, 339, 343, 346, 352, 365, 404, 414, 453, 458, 498, 504, 512, 512, 549, 551, 565, 572, 609, 615, 709, 710, 946, 947, 987, 993, 1021, 1026, 1068, 1068, 1086, 1087, 1143, 1146, 1158, 1160], "ζ = 1/4*": [17, 18, 35, 47, 50, 73, 85, 87, 95, 98, 105, 109, 110, 111, 115, 119, 122, 124, 135, 137, 141, 143, 147, 150, 165, 168, 171, 179, 183, 188, 201, 201, 218, 225, 249, 256, 333, 338, 342, 343, 357, 364, 405, 412, 454, 458, 499, 503, 512, 512, 549, 551, 566, 571, 610, 615, 709, 710, 946, 947, 987, 992, 1022, 1025, 1068, 1068, 1086, 1087, 1143, 1145, 1158, 1160], "ζ = 1/2": [33, 33, 36, 36, 68, 68, 81, 81, 92, 92, 109, 109, 112, 112, 117, 117, 122, 122, 134, 134, 142, 142, 148, 148, 167, 167, 179, 179, 183, 183, 201, 201, 221, 221, 253, 253, 336, 336, 341, 341, 362, 362, 408, 408, 456, 456, 501, 501, 513, 513, 550, 550, 569, 569, 613, 613, 710, 710, 946, 946, 990, 990, 1024, 1024, 1068, 1068, 1087, 1087, 1144, 1144, 1159, 1159]}}, "density_of_states": {"bin_width_cm-1": 100, "percent_of_modes": [12, 30, 8, 8, 6, 10, 3, 3, 2, 3, 6, 7, 1]}, "mean_frequency_cm-1": 424, "mean_frequency_by_element_cm-1": {"K": 130, "Cd": 126, "P": 633, "O": 491}, "debye_temperature_of_the_mean_frequency_K": 814, "widest_gap_cm-1": 136, "branch_groups": [{"branches": 36, "range_cm-1": [0, 262], "kinetic_energy_percent": {"O": 42, "K": 33, "Cd": 16}}, {"branches": 6, "range_cm-1": [322, 377], "kinetic_energy_percent": {"O": 88, "P": 11}}, {"branches": 2, "range_cm-1": [403, 417], "kinetic_energy_percent": {"O": 98}}, {"branches": 2, "range_cm-1": [453, 463], "kinetic_energy_percent": {"O": 93}}, {"branches": 8, "range_cm-1": [496, 573], "kinetic_energy_percent": {"O": 71, "P": 29}}, {"branches": 2, "range_cm-1": [608, 617], "kinetic_energy_percent": {"O": 73, "P": 26}}, {"branches": 2, "range_cm-1": [704, 720], "kinetic_energy_percent": {"O": 54, "P": 46}}, {"branches": 2, "range_cm-1": [856, 947], "kinetic_energy_percent": {"O": 80, "P": 19}}, {"branches": 2, "range_cm-1": [979, 993], "kinetic_energy_percent": {"O": 98}}, {"branches": 2, "range_cm-1": [1016, 1028], "kinetic_energy_percent": {"O": 83, "P": 17}}, {"branches": 8, "range_cm-1": [1068, 1228], "kinetic_energy_percent": {"O": 56, "P": 44}}], "zero_point_energy_meV_per_atom": 78.9, "vibrational_free_energy_meV_per_atom": {"50 K": 79, "100 K": 76, "200 K": 65, "298 K": 46, "600 K": -46, "1000 K": -220}, "vibrational_entropy_J_per_K_mol_atoms": {"50 K": 2.1, "100 K": 6.8, "200 K": 15.2, "298 K": 21.7, "600 K": 35.7, "1000 K": 47.4}, "isochoric_heat_capacity_J_per_K_mol_atoms": {"50 K": 4.4, "100 K": 9.5, "200 K": 14.7, "298 K": 17.7, "600 K": 22.0, "1000 K": 23.7}, "isochoric_specific_heat_at_298_K_J_per_g_K": 0.582, "mean_on_site_force_constant_N_per_m": {"K": 45, "Cd": 135, "P": 1010, "O": 339}, "rms_displacement_along_one_axis_at_298_K_Å": {"K": 0.13, "Cd": 0.09, "P": 0.084, "O": 0.116}, "rms_displacement_along_one_axis_at_0_K_Å": {"K": 0.061, "Cd": 0.038, "P": 0.043, "O": 0.063}, "rms_displacement_by_axis_at_298_K_Å": {"K": {"a": 0.124, "b": 0.106, "c": 0.153}, "Cd": {"a": 0.089, "b": 0.091, "c": 0.089}, "P": {"a": 0.084, "b": 0.083, "c": 0.085}, "O": {"a": 0.12, "b": 0.11, "c": 0.117}}}, "structure": {"cell": {"a": 9.766, "b": 5.56, "c": 12.806, "beta": 106.88}, "sites": [["K", "8f", 0.1497, 0.2073, 0.668], ["Cd", "4c", 0.25, 0.25, 0], ["P", "8f", 0.027, 0.2828, 0.3699], ["O", "4e", 0, 0.1554, 0.25], ["O", "8f", 0.1048, 0.4818, 0.8654], ["O", "8f", 0.1123, 0.0957, 0.4467], ["O", "8f", 0.1241, 0.3219, 0.1215]], "relaxed_in": "r²SCAN", "starting_structure": "a measured one from the Crystallography Open Database"}, "ground_state": {"method": "r²SCAN", "program": "dft", "energy_above_hull_meV_per_atom": 0, "magnetic_order": "none"}, "notes_on_the_results": {"notes": ["The zone's boundary is listed only where a wave doubles the cell. The softest mode there has 35% of its kinetic energy on Cd, 30% on O, 21% on K and 14% on P, and moves the atoms mostly along b."]}, "run_times": {"this_property": ["r²SCAN single point, 41 runs (24 atoms, 32 k-points): 21 to 44 s each on 4 vCPUs, summing to 20 min.", "r²SCAN single point, 132 runs (48 atoms, 16 k-points): 10 to 23 s each on 16 vCPUs (AMD EPYC), summing to 38 min.", "r²SCAN DFPT permittivity and Born charges with their ground state (24 atoms, 32 k-points, further k-points of its own for the field's response): 24 s on 16 vCPUs (AMD EPYC).", "phonopy, phonon spectrum and thermal properties from given force constants (24 atoms): 10 s on 4 vCPUs (AMD EPYC).", "phonopy, phonon density of states from given force constants (24 atoms): 5 s on 4 vCPUs (AMD EPYC).", "phonopy, phonon dispersion from given force constants (24 atoms): 2 s on 4 vCPUs (AMD EPYC).", "Together these used 12 vCPU-hours."]}}